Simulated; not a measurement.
{"formula": "ZnSc2S4", "space_group": "Fd-3m", "property": "Seebeck coefficient against doping and temperature", "of": {"carriers": "electrons"}, "method": {"name": "Boltzmann equation at a constant relaxation time, on HSE06's bands with spin–orbit coupling, as our own script fitted them to its levels and r²SCAN's", "program": "The DFT code and BoltzTraP2 26.3.1", "known_error": "In our tests on 16 doped crystals with gaps under 1 eV in r²SCAN, it missed 66 measured coefficients by 20 μV/K in the median, and nine in ten by under 70."}, "notes": ["BoltzTraP2 interpolated the bands from 42 k-points that symmetry leaves distinct, and misses further points near the edges by about 1 meV.", "Each mass is that of one parabolic band with as many electrons and the same conductivity or Seebeck coefficient.", "While one sign of carrier conducts, the coefficient depends on how the relaxation time changes with energy, and not on its length. The second set of values has scattering in proportion to the density of states, which in doped crystals missed measurements by more, nearly always falling short, and sometimes had the wrong sign.", "The highest power factor is sought among the dopings of 10¹⁷ to 10²¹ per cm³ that give the coefficient the carriers' own sign, and leave the Fermi level within 0.5 eV of the gap.", "Doping only moves the Fermi level in the static crystal's bands, which is crude at 10²¹ per cm³. Phonon drag and polarons are left out, and whether the crystal can be so doped or so heated isn't calculated."], "caution": "Some of these results are doubtful; see the notes after them.", "structure": {"origin_choice": 2, "cell": {"a": 10.491}, "sites": [["Zn", "8a", 0.125, 0.125, 0.125], ["Sc", "16d", 0.5, 0.5, 0.5], ["S", "32e", 0.2545, 0.2545, 0.2545]], "relaxed_in": "r²SCAN", "starting_structure": "a calculated one from the Materials Project"}, "values": {"net_doping_per_cm3": [1e+18, 1e+19, 1e+20, 1e+21], "seebeck_coefficient_microvolt_per_K": {"300 K": [-344, -160, -46, null], "600 K": [-436, -243, -89, null], "900 K": [-492, -297, -127, null]}, "seebeck_coefficient_with_scattering_by_density_of_states_microvolt_per_K": {"300 K": [-292, -118, -22, null], "600 K": [-381, -191, -48, null], "900 K": [-433, -239, -75, null]}, "conductivity_over_relaxation_time_1e18_per_ohm_m_s": {"300 K": [0.087, 0.85, 7.2, null], "600 K": [0.081, 0.8, 7.0, null], "900 K": [0.076, 0.75, 6.7, null]}, "undoped_seebeck_coefficient_microvolt_per_K": {"900 K": -351}, "undoped_seebeck_coefficient_with_scattering_by_density_of_states_microvolt_per_K": {"900 K": -831}, "undoped_conductivity_over_relaxation_time_1e18_per_ohm_m_s": {"900 K": 0.00042}, "undoped_carriers_of_each_sign_per_cm3": {"900 K": 3900000000000000.0}, "fermi_level_above_the_conduction_band_bottom_eV": {"300 K": [-0.04, 0.04, 0.23, null], "600 K": [-0.13, 0.0, 0.21, null], "900 K": [-0.25, -0.06, 0.19, null]}, "conductivity_mass_in_electron_masses": {"300 K": [0.32, 0.33, 0.39, null], "600 K": [0.35, 0.35, 0.4, null], "900 K": [0.37, 0.38, 0.42, null]}, "seebeck_mass_in_electron_masses": {"300 K": [0.31, 0.31, 0.33, null], "600 K": [0.32, 0.32, 0.34, null], "900 K": [0.33, 0.33, 0.35, null]}, "highest_power_factor_over_relaxation_time_1e10_W_per_m_K2_s": {"300 K": 2.2, "600 K": 6.1, "900 K": 11}, "doping_at_that_power_factor_per_cm3": {"300 K": 2e+19, "600 K": 4e+19, "900 K": 9e+19}, "seebeck_coefficient_at_that_power_factor_microvolt_per_K": {"300 K": -132, "600 K": -137, "900 K": -136}, "gap_of_these_bands_eV": 1.53}, "ground_state": {"method": "r²SCAN", "program": "dft", "energy_above_hull_meV_per_atom": 3, "magnetic_order": "none"}, "notes_on_the_results": {"notes": ["The bands are r²SCAN's, corrected by a fit to HSE06's own levels at 33 k-points. Near the edges the fit misses a point that is left out of it by about 1 meV, on average.", "The bands have a gap of 1.53 eV, against a gap of 0.90 eV in r²SCAN with spin–orbit coupling.", "Within 0.3 eV of their bottom, the conduction bands have minima at Γ (one valley).", "The undoped values hang on the gap, and the coefficient above all on the assumption that electrons and holes have the same relaxation time. At 900 K they hold only for a perfect crystal, since a real one's defects can outnumber so few carriers. At 900 K the coefficient can be tens of μV/K off, since the sums count no state over 18 kT from the Fermi level. At 300 and 600 K the gap is too wide for the sums to give them.", "A null Seebeck coefficient at one doping is where the Fermi level would lie over 0.5 eV beyond the gap, which wasn't calculated.", "The remaining notes are on the crystal's structure and ground state.", "Learned potentials relaxed some other structures of this formula and put them higher, and DFT didn't calculate them, so one may still be lower.", "At its size, the gap in r²SCAN is typically 20 to 40% too narrow, by our tests, and can be under half the real one."]}, "run_times": {"this_property": ["r²SCAN+SOC single point with band energies, 4 runs (14 atoms, 4×4×4 k-mesh): from 10 s (bands at 10 k-points) to 22 s (bands at 42 k-points) on 16 vCPUs (AMD EPYC), summing to 57 s.", "Gaussian-process model of a hybrid's correction to the bands, 3 runs: 1 to 2 s each on 4 vCPUs (AMD EPYC), summing to 4 s.", "HSE06+SOC single point with band energies, 2 runs (14 atoms, 16 k-points, light settings): 2.1 min (bands at 12 k-points) and 3.1 min (bands at 18 k-points) on 16 vCPUs (AMD EPYC).", "BoltzTraP2, band interpolation and Boltzmann transport (14 atoms, 8 bands, 42 irreducible k-points): 5 s on 4 vCPUs (AMD EPYC).", "BoltzTraP2, band interpolation and search for valleys (14 atoms, 8 bands, 42 irreducible k-points): 3 s on 4 vCPUs (AMD EPYC).", "Together these used 99 vCPU-minutes."]}}